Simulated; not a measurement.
{"formula": "(NH4)2SrFe(CN)6", "space_group": "P2_1/c", "property": "Seebeck coefficient against doping and temperature", "of": {"carriers": "electrons"}, "method": {"name": "Boltzmann equation at a constant relaxation time, on r²SCAN's bands with spin–orbit coupling and without rVV10", "program": "The DFT code and BoltzTraP2 26.3.1", "known_error": "In our only tests with gaps over 1 eV in r²SCAN, on three oxides and TiCoSb, whose gaps reach 2.2 eV, it fell short of all 14 measured coefficients, typically by a third. Our checks add no k-points between the lines that a note describes, so a value can occasionally be off by several times what they show, above all where many bands cross near an edge, as in a supercell."}, "notes": ["Each mass is that of one parabolic band with as many electrons and the same conductivity or Seebeck coefficient.", "The values without an axis are for grains of all orientations side by side. In so low a symmetry the axes are the conductivity's principal ones, which are found anew at each doping and temperature.", "While one sign of carrier conducts, the coefficient depends on how the relaxation time changes with energy, and not on its length. The second set of values has scattering in proportion to the density of states, which in doped crystals missed measurements by more, nearly always falling short, and sometimes had the wrong sign.", "Doping only moves the Fermi level in the static crystal's bands, which is crude at 10²¹ per cm³. Phonon drag and polarons are left out, and whether the crystal can be so doped or so heated isn't calculated.", "The remaining notes are on the crystal's structure and ground state.", "The gap in r²SCAN+rVV10 is typically 20 to 30% too narrow, by our tests."], "caution": "Some of these results are doubtful; see the notes after them.", "structure": {"cell": {"a": 7.386, "b": 7.401, "c": 13.087, "beta": 124.45}, "sites": [["Sr", "2a", 0, 0, 0], ["Fe", "2d", 0.5, 0, 0.5], ["C", "4e", 0.2775, 0.0268, 0.3326], ["C", "4e", 0.305, 0.6179, 0.0265], ["C", "4e", 0.4167, 0.2207, 0.5322], ["N", "4e", 0.1352, 0.0502, 0.2281], ["N", "4e", 0.1843, 0.6867, 0.0458], ["N", "4e", 0.238, 0.0369, 0.7499], ["N", "4e", 0.3627, 0.1423, 0.0523], ["H", "4e", 0.1174, 0.0003, 0.7627], ["H", "4e", 0.2075, 0.5255, 0.171], ["H", "4e", 0.2333, 0.1748, 0.7408], ["H", "4e", 0.389, -0.0058, 0.8254]], "relaxed_in": "r²SCAN+rVV10", "starting_structure": "a measured one from the Crystallography Open Database"}, "values": {"net_doping_per_cm3": [1e+18, 1e+19, 1e+20, 1e+21], "seebeck_coefficient_microvolt_per_K": {"300 K": [-732, -534, -335, -137], "600 K": [-774, -576, -377, -175], "900 K": [-802, -603, -405, -205]}, "seebeck_coefficient_with_scattering_by_density_of_states_microvolt_per_K": {"300 K": [-701, -502, -307, -131], "600 K": [-774, -576, -378, -182], "900 K": [-800, -602, -403, -203]}, "seebeck_coefficient_by_axis_microvolt_per_K": {"best conducting": {"300 K": [-724, -526, -327, -123], "600 K": [-762, -564, -365, -162], "900 K": [-791, -592, -394, -194]}, "second": {"300 K": [-743, -545, -347, -153], "600 K": [-784, -586, -387, -184], "900 K": [-806, -607, -409, -207]}, "third": {"300 K": [-750, -552, -356, -172], "600 K": [-805, -607, -408, -208], "900 K": [-832, -634, -435, -235]}}, "conductivity_over_relaxation_time_1e18_per_ohm_m_s": {"300 K": [0.004, 0.04, 0.39, 3.4], "600 K": [0.0028, 0.028, 0.27, 2.5], "900 K": [0.0021, 0.021, 0.21, 1.9]}, "conductivity_over_relaxation_time_by_axis_1e18_per_ohm_m_s": {"best conducting": {"300 K": [0.0076, 0.076, 0.75, 6.4], "600 K": [0.0049, 0.049, 0.48, 4.2], "900 K": [0.0035, 0.035, 0.34, 3.1]}, "second": {"300 K": [0.0029, 0.029, 0.29, 2.7], "600 K": [0.0023, 0.023, 0.22, 2.1], "900 K": [0.0018, 0.018, 0.18, 1.6]}, "third": {"300 K": [0.0013, 0.013, 0.13, 1.2], "600 K": [0.0012, 0.012, 0.12, 1.1], "900 K": [0.001, 0.01, 0.1, 0.99]}}, "fermi_level_above_the_conduction_band_bottom_eV": {"300 K": [-0.16, -0.1, -0.04, 0.03], "600 K": [-0.38, -0.26, -0.14, -0.01], "900 K": [-0.61, -0.43, -0.25, -0.06]}, "conductivity_mass_in_electron_masses": {"300 K": [7.1, 7.1, 7.2, 8.2], "600 K": [10, 10, 10, 11], "900 K": [13, 13, 14, 15]}, "seebeck_mass_in_electron_masses": {"300 K": [6.3, 6.3, 6.3, 5.4], "600 K": [4.4, 4.4, 4.3, 3.9], "900 K": [3.6, 3.6, 3.6, 3.3]}, "highest_power_factor_over_relaxation_time_1e10_W_per_m_K2_s": {"300 K": 7.2, "600 K": 7.7, "900 K": 8.0}, "doping_at_that_power_factor_per_cm3": {"300 K": 6e+20, "600 K": 8e+20, "900 K": 1e+21}, "seebeck_coefficient_at_that_power_factor_microvolt_per_K": {"300 K": -187, "600 K": -196, "900 K": -205}, "gap_of_these_bands_eV": 4.69}, "ground_state": {"method": "r²SCAN+rVV10", "program": "dft", "energy_above_hull_meV_per_atom": 107, "magnetic_order": "none"}, "notes_on_the_results": {"notes": ["The electrons are so heavy that they may hop rather than move in bands, which the calculation assumes.", "The bands have a gap of 4.69 eV, against a gap of 4.70 eV without spin–orbit coupling.", "Within 0.3 eV of their bottom, the conduction bands have minima at Γ (one valley), at Γ (one valley, 0.12 eV higher), at a point near k = (0.1, 0.02, −0.6) (2 valleys, 0.22 eV higher), at the zone-boundary point k = (0, 0, 0.5) (one valley, 0.24 eV higher) and further off at other points. Here k is in the reciprocal axes of the conventional cell. Valleys with a barrier of under 15 meV between them count as one. Where two bands cross, the interpolation can make the crossing look like a valley.", "The sums count the calculated bands' states within 1.2 eV of the band edges, with BoltzTraP2's limit on the Fermi function's argument (fd._FD_XMAX) set to 60. For the second set, our script finds the mean squared velocity at each energy in bins of 0.005 meV, on up to eight randomly shifted k-meshes.", "BoltzTraP2 interpolated the bands from 298 k-points that symmetry leaves distinct, and misses further points near the edges by about 1 meV. The crystal's lattice planes lie up to 10.8 Å apart, so each k-point near a band edge was put on a line of 12 across the zone, at right angles to those planes. As a check, the sums were repeated with lines of half as many, and with a Fourier series that is smoother from one line to the next, each time with other random shifts. That changes the given tables of Seebeck coefficients and conductivities by 4% or less, with a coefficient's size taken as at least 86 μV/K and at most 500.", "The highest power factor is sought among the dopings of 10¹⁷ to 10²¹ per cm³ that give the coefficient the carriers' own sign, and leave the Fermi level within 0.5 eV of the gap. At 900 K it is still rising at one of those limits."]}, "run_times": {"this_property": ["r²SCAN single point, 2 runs (48 atoms): 7 s (18 k-points) and 17 s (72 k-points) on 16 vCPUs (AMD EPYC).", "r²SCAN single point with band energies, 3 runs (48 atoms, 18 k-points): from 10 s (bands at 15 k-points) to 15 s (bands at 54 k-points) on 16 vCPUs (AMD EPYC), summing to 38 s.", "r²SCAN+SOC single point with band energies, 2 runs (48 atoms, 18 k-points): 59 s (bands at 25 k-points) and 2.5 min (bands at 87 k-points) on 16 vCPUs (Intel Xeon).", "r²SCAN+SOC single point with band energies, 2 runs (48 atoms, 18 k-points, bands at 116 k-points): 4.5 to 4.9 min each on 16 vCPUs (Intel Xeon).", "BoltzTraP2, band interpolation and Boltzmann transport, 3 runs (48 atoms, 28 bands): from 23 s (154 irreducible k-points) to 32 s (298 irreducible k-points) on 4 vCPUs (AMD EPYC), summing to 84 s.", "BoltzTraP2, band interpolation and search for valleys (48 atoms, 28 bands, 72 irreducible k-points): 3 s on 4 vCPUs (AMD EPYC).", "Together these used 3.8 vCPU-hours."]}}